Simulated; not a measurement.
{"formula": "Ca2Pd4SnSb3", "space_group": "P-4m2", "property": "electric field gradients and quadrupole couplings", "method": {"name": "r²SCAN", "program": "our DFT code", "known_error": "In our tests on 74 crystals, 83 quadrupole couplings of various elements lay typically 10% from the measured ones, and within 25% four times in five, though small ones can be far off."}, "notes": ["The gradients are for atoms at rest. Vzz is the tensor's principal value of largest size. A coupling is the size of eQVzz/h, for the isotope's tabulated quadrupole moment Q (Stone, IAEA, INDC(NDS)-0833, 2021). A site's number counts its element's sites in the structure's order.", "Spin–orbit coupling is left out, which can move the gradients at and beside Sn and Sb. In our tests it moved some heavy elements' by next to nothing, and Bi's in Bi₂Se₃ by over half."], "caution": "Some of these results are doubtful; see the notes after them.", "structure": {"cell": {"a": 4.5, "c": 11.063}, "sites": [["Ca", "2g", 0, 0.5, 0.2348], ["Pd", "1a", 0, 0, 0], ["Pd", "1b", 0.5, 0.5, 0], ["Pd", "2g", 0, 0.5, 0.6349], ["Sn", "1c", 0.5, 0.5, 0.5], ["Sb", "1d", 0, 0, 0.5], ["Sb", "2g", 0, 0.5, 0.8693]], "relaxed_in": "r²SCAN", "starting_structure": "a calculated one from the Alexandria database"}, "values": {"sites": {"Ca": {"Vzz_1e21_V_per_m2": 0.69, "asymmetry": 0.53, "isotope": "43Ca", "quadrupole_coupling_size_MHz": 0.685, "highest_NQR_line_MHz": 0.143}, "Pd1": {"Vzz_1e21_V_per_m2": 1.04, "asymmetry": 0.0, "isotope": "105Pd", "quadrupole_coupling_size_MHz": 16.6, "highest_NQR_line_MHz": 4.99}, "Pd2": {"Vzz_1e21_V_per_m2": 0.8, "asymmetry": 0.0, "isotope": "105Pd", "quadrupole_coupling_size_MHz": 12.8, "highest_NQR_line_MHz": 3.85}, "Pd3": {"Vzz_1e21_V_per_m2": -2.65, "asymmetry": 0.56, "isotope": "105Pd", "quadrupole_coupling_size_MHz": 42.3, "highest_NQR_line_MHz": 12.0}, "Sn": {"Vzz_1e21_V_per_m2": -14.8, "asymmetry": 0.0}, "Sb1": {"Vzz_1e21_V_per_m2": -13.3, "asymmetry": 0.0, "Vzz_axis": "along c", "isotope": "121Sb", "quadrupole_coupling_size_MHz": 175, "highest_NQR_line_MHz": 52.4}, "Sb2": {"Vzz_1e21_V_per_m2": -1.45, "asymmetry": 0.34, "Vzz_axis": "at right angles to c", "isotope": "121Sb", "quadrupole_coupling_size_MHz": 19.0, "highest_NQR_line_MHz": 5.57}}}, "ground_state": {"method": "r²SCAN", "program": "our DFT code", "energy_above_hull_meV_per_atom": 44, "magnetic_order": "none"}, "notes_on_the_results": {"notes": ["At Sb2, a coarser mesh of k-points changes the gradient by 21%.", "By Löwdin's projections, Sb1's p orbital along the axis of Vzz holds 1.31 electrons, and the two across it 1.07 each on average; Sb2's p orbital along the axis of Vzz holds 1.26 electrons, and the two across it 1.22 each on average. These counts move charge from anions to cations, so they compare only between sites with like neighbours, and to about 0.03 electron. In our tests such counts followed large changes of a gradient, but not always those of about 10%.", "The gradient at Pd1, Pd2 and Pd3 is what is left of large parts that cancel. In our repeats of gradients over 0.3 × 10²¹ V/m² that passed our other checks, our DFT code's and VASP's sizes differed by over a quarter at 3 of 36 sites of Pd and 12 of 55 of Pt.", "At Ca, Pd1, Pd2, Pd3 and Sn, a coarser mesh of k-points may change the gradient by up to a quarter, or by 0.04 × 10²¹ V/m² where it is small."]}, "run_times": {"this_property": ["Our DFT code, r²SCAN single point with electric field gradients (10 atoms, 1,690 k-points): 31 s on 16 vCPUs (AMD EPYC).", "Our DFT code, r²SCAN single point with electric field gradients (10 atoms, 784 k-points): 65 s on 4 vCPUs (AMD EPYC).", "Our DFT code, r²SCAN single point (10 atoms, 384 k-points): 55 s on 4 vCPUs (AMD EPYC).", "Together these used 16 vCPU-minutes."]}}